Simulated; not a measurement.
{"film": "amorphous In–Ga oxide (In:Ga = 1:5)", "defect": "one H in an oxygen vacancy", "method": "Plane-wave PAW DFT in VASP 6.6.1, with the potentials In_d, Ga_d_GW, Zn, O and H, at 450 eV, in a periodic amorphous cell of about 72 metal atoms, made self-consistent at the one k-point (¼, ¼, ¼). Each run begins with a rough one in PBEsol, which in a charged cell gives a BRMIX warning, as it starts from neutral atoms. Every run is a single point at a structure that r²SCAN relaxed in our DFT code, in a cell that a learned potential had quenched. A defect's structure is a minimum from a search about one site. It needn't be the lowest there, nor its charge the stable one. The cell has one defect for about 100 O, and a uniform background cancels any charge. Its O are matched to the perfect film's by the least movement, which also names any vacant site, and a distance from the defect is from the nearest of that site and its H. r²SCAN and LAK are meta-GGAs, and HSE06 is a screened hybrid. A shift is a core electron's binding energy, as XPS sees it, less its element's mean in the perfect cell. An initial-state shift has no hole, and is that of the depth of r²SCAN's 1s level, for the metals too. A shift with the hole comes from the cost in total energy of taking an electron from one atom's O 1s, In 3d, Ga 2p or Zn 2p shell and out of the cell, while the valence electrons relax, without spin, and the atoms and the other core electrons are held. That cost less the 1s level's depth is set against its mean over eight O, or two atoms of that metal, drawn at random from the perfect cell, and the difference is added to the initial-state shift. A defect's cell is aligned with the perfect one on the levels of the half of the atoms that lie furthest from the defect. The atoms described are any hydroxyl's O, the nearest metal to any H on metal and, where electrons are trapped, the nearby metal or pair of metals whose spheres gain most s electrons in r²SCAN. Beside an H, those must also match the metals that hold the electrons in our DFT code. If that leaves no O or no metal, the most changed one is added, which is that within 4 Å whose 1s level the defect moves most, up or down. In, Ga and Zn count as bonded to O within 2.65, 2.35 and 2.5 Å, and to H within 2.45, 2.2 and 2.25, and H to O within 1.3.", "film's_making": "The film is modelled by 8 cubic, periodic and stoichiometric cells of 180 atoms, with no surface and no hydrogen of their own. A learned potential cooled each from a melt, at 10 K/ps from 1,900 to 700 K, at no pressure. r²SCAN relaxed the cells to zero pressure, though a cube keeps a shear stress of about 1 GPa, and aged them: it put a vacancy (neutral, and +2) or a proton at each O, or a hydride beside each metal atom, relaxed, undid that and relaxed again, and kept any form that was over 0.04 eV lower with no O–O or metal–metal bond. A wider search can still find lower ones. A sputtered or ALD film isn't made so, and its structure may differ.", "known_errors": "An initial-state shift can have the wrong sign beside a defect: in our first 450 or so defects, r²SCAN's hole added 0.4 to 1.0 eV at a hydroxyl, and took 0.3 to 1.0 eV from a metal with trapped electrons, 0.2 ± 0.1 from a hydride's metal and 0.1 ± 0.2 from an O beside a vacancy. Beside a charged defect that was alone, with no free carriers, the shifts would be roughly 0.2 eV higher for each positive charge and lower for each negative one, which can be 100% of them, and that isn't added. The few drawn atoms leave the zero of the shifts with a hole unsure by about 0.04 eV, or 8% of a shift of 0.5 eV. In five defects' cells, a cutoff of 600 eV or four k-points moved r²SCAN's shifts by at most 0.01 eV, or 2% of their mean size. Between gases, such shifts were within about 5% of those of PySCF with all electrons, though each metal had only two or three gases. No larger cell was tried, and no second code has repeated a film.", "lab_check": "Against hydroxyls' measured O 1s shifts in eight crystalline hydroxides and oxyhydroxides, r²SCAN's were 14% (0.16 eV) off on average, mostly too small, which passes our bar of 25%. LAK's and HSE06's were 12% off. In amorphous InGaZnO₄, ZnGa₂O₄ and ZnAl₂O₄, seven separations of O 1s from a metal's line, less the same in that metal's own oxide, were 92% (0.23 eV) off in r²SCAN, which misses that bar, though the sources themselves scatter by 0.1 to 0.3 eV. The shifts of metal–metal bonds in GaSe and InSe had the right sign and were 33% too small, but are too few for a test. No shift at a vacancy or a hydride was checked.", "series": "XPS shifts: single H atoms in oxygen vacancies in amorphous In–Ga oxide (In:Ga = 1:5)", "cell": {"name": "cell 6, site 141", "atoms_with_no_defect": "In12 Ga60 O108", "side_Å": 13.13, "film's_density_g/cm³": 5.5}, "charge": "−1", "hydrogen_is": "H on metal", "metals_about_the_vacant_site_in_the_perfect_film": "InGa2", "atoms_within_4_Å_of_the_defect_or_described_below,_by_their_numbers_in_this_cell,_xyz_in_Å": "the vacant site: -0.13 -0.30 0.12; H 179: 0.00 0.00 0.00; Ga 14: 1.65 0.48 -0.11; In 2: -1.86 0.34 0.52; O 126: 1.96 -0.60 1.58; O 79: -1.37 1.78 -1.47; Ga 20: 1.54 -2.34 0.95; O 102: -2.55 -0.69 -1.22; O 132: -1.49 0.01 2.61; O 167: -1.29 2.25 1.32; O 96: 1.79 2.22 0.65; O 156: 1.35 -2.69 -0.85; O 152: 1.99 1.51 -1.78; O 80: 0.16 -3.29 1.62; Ga 49: -2.36 0.63 -2.48; Ga 32: -0.77 1.67 3.01; O 118: -1.46 -3.50 -0.83; In 4: 2.79 -1.40 -1.78; O 128: -2.70 -2.58 1.58; Ga 52: -2.79 -2.48 -1.61; Ga 19: 0.20 -3.85 -1.55; Ga 12: -1.53 -3.90 1.01; O 112: -3.94 0.05 1.18", "about_this_form": ["A wider search in r²SCAN has since found a lower form at this site and charge.", "In r²SCAN this form's highest filled level lies over the conduction edge or within 0.3 eV of it, so in a larger cell the band may take its electrons.", "Its H is bonded as at charge +1, and metals nearby trap the two further electrons. Except in Ga-rich films with no In, such forms nearly always lie over their site's form at +1 in HSE06, even with the Fermi level at the conduction edge."], "atoms": [{"line": "O 1s of atom 126", "is": "the most changed O within 4 Å", "neighbours_(and_how_many_O_each_metal_has)": "Ga at 1.87 Å (4 O), Ga at 1.90 Å (4 O), Ga at 2.03 Å (3 O)", "from_the_defect_Å": 2.57, "in_the_perfect_film": "Ga at 1.78 Å (4 O), Ga at 1.79 Å (4 O)", "moved_from_there_Å": 0.2, "initial-state_shift_in_r²SCAN_eV": -0.11, "of_which_the_change_from_the_perfect_film_eV": 0.92, "shift_with_the_hole_eV": {"r²SCAN": -0.46, "LAK": -0.51, "HSE06": -0.5}}, {"line": "Ga 2p of atom 14", "is": "a metal with a share of the trapped electrons", "neighbours": "O at 1.91, 1.99 and 2.03 Å; H at 1.72 Å; nearest metal In at 2.75 Å", "from_the_defect_Å": 1.72, "in_the_perfect_film": "O at 1.84, 1.91, 1.95, 1.98 and 2.10 Å; nearest metal In at 3.05 Å", "moved_from_there_Å": 1.61, "s_electrons_gained_in_r²SCAN": 0.12, "initial-state_shift_in_r²SCAN_eV": 0.08, "of_which_the_change_from_the_perfect_film_eV": -0.12, "shift_with_the_hole_eV": {"r²SCAN": -0.7, "LAK": -0.72, "HSE06": -0.74}}, {"line": "In 3d of atom 4", "is": "a metal with a share of the trapped electrons", "neighbours": "O at 2.14, 2.17, 2.21 and 2.22 Å; nearest metal Ga at 2.75 Å", "from_the_defect_Å": 3.59, "in_the_perfect_film": "O at 2.07, 2.09, 2.10, 2.18 and 2.29 Å; nearest metal Ga at 3.24 Å", "moved_from_there_Å": 1.72, "s_electrons_gained_in_r²SCAN": 0.17, "initial-state_shift_in_r²SCAN_eV": -0.4, "of_which_the_change_from_the_perfect_film_eV": -0.72, "shift_with_the_hole_eV": {"r²SCAN": -1.06, "LAK": -1.07, "HSE06": -1.13}}], "other_atoms_within_4_Å": {"columns": "the atom (and its neighbours), its distance from the defect in Å, its initial-state shift in r²SCAN, and the change in that from the perfect film, in eV", "rows": ["In 2 (5 O and 1 H, was 5 O) 1.88 0.23 0.35", "O 79 (InGa2, was Ga3) 2.69 -0.38 -0.78", "Ga 20 (4 O) 2.76 0.00 0.33", "O 102 (InGa2) 2.79 0.17 -0.06", "O 132 (InGa2) 2.85 -0.28 -0.19", "O 167 (InGa2, was Ga3) 2.91 -0.17 -0.38", "O 96 (InGa2) 2.92 -0.21 -0.04", "O 156 (InGa2) 2.97 -0.20 -0.34", "O 152 (InGa2) 3.07 -0.37 -0.17", "O 80 (Ga3) 3.36 0.01 0.09", "Ga 49 (4 O) 3.48 -0.24 -0.38", "Ga 32 (4 O) 3.52 -0.23 -0.05", "O 118 (Ga3) 3.59 0.21 -0.10", "O 128 (InGa2, was In2Ga2) 3.73 -0.82 -0.69", "Ga 52 (4 O) 3.85 -0.24 -0.04", "Ga 19 (4 O) 3.93 -0.20 -0.31", "Ga 12 (5 O) 3.96 -0.22 -0.24", "O 112 (In2Ga) 3.97 -0.12 -0.12"]}, "initial-state_shifts_in_r²SCAN_of_the_cell's_107_O": {"mean_change_from_the_perfect_film_of_the_12_within_4_Å_eV": -0.16, "greatest_eV": {"here": 0.8, "at_the_same_sites_in_the_perfect_film": 0.89}, "number_over_+0.8_eV": {"here": 0, "at_the_same_sites_in_the_perfect_film": 1}}, "rough_addition_to_the_shifts_beside_the_defect_if_it_were_alone,_with_no_background_or_free_carriers,_as_a_point_charge_in_the_film's_calculated_static_permittivity_eV": -0.22, "mean_seconds_for_one_hole_on_16_vCPUs,_with_the_last_two_starting_from_r²SCAN's_orbitals": {"the start in PBEsol": 264, "r²SCAN": 405, "LAK": 507, "HSE06": 2781}, "run_times": ["r²SCAN ground state, with core levels and field gradients, in VASP, 2 runs (180 atoms): 495 to 748 s each on 16 vCPUs (Intel Xeon).", "single points with a core hole in r²SCAN, then LAK, then HSE06, in VASP, 3 runs (180 atoms): 3,318 to 4,363 s each on 16 vCPUs (AMD EPYC, Intel Xeon).", "LAK ground state, with core levels and field gradients, in VASP (180 atoms): 812 s on 16 vCPUs (AMD EPYC).", "HSE06 ground state, with core levels and field gradients, in VASP (180 atoms): 2,302 s on 16 vCPUs (Intel Xeon)."]}